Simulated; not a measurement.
{"formula": "CsMgMoF6", "space_group": "Imma", "property": "magnetic ground state among collinear orders", "method": {"name": "r²SCAN+U (U = 2.7 eV on Mo)", "program": "dft", "known_error": "On oxides and halides with a U in our tests, it told rightly whether a magnet has a net moment or is an antiferromagnet in 158 of 184, missed measured ordered moments by 0.3 μB on average, and gave an order to 10 of 11 that really have none. Its competing phases and elements may have used any of our builds. Put on one zero, their energies agreed within 0.13 meV per atom in nine of ten, but about one magnetic run in fifty ended in another state."}, "notes": ["The moments are spins alone, and a site's is that within a sphere whose radius is about 0.4 of its atom's shortest bond. That holds only a third to three quarters of a 4d or 5d ion's spin.", "A label such as F2 counts that element's sites, in the structure's order.", "The gap in r²SCAN+U may be too narrow, but a U on Mo or W can also open a gap in a crystal that is really a metal."], "caution": "Some of these results are doubtful; see the notes after them.", "values": {"magnetic_order": "ferromagnetic", "kind_of_order_is_decided_in_this_method": false, "net_moment_μB_per_formula_unit": 3.0, "magnetisation_T": 0.24, "site_moments_μB": {"Mo": 1.73, "F2": 0.04, "F3": 0.03}, "list_of_orders": [{"order": "parallel spins", "energy_meV_per_magnetic_atom": 0}, {"order": "spins opposed in none of the Mo–Mo pairs at 3.78 Å and half at 6.46 Å", "energy_meV_per_magnetic_atom": 0.0}, {"order": "spins opposed in none of the Mo–Mo pairs at 3.78 Å and all at 6.46 Å", "energy_meV_per_magnetic_atom": 0.0}, {"order": "spins opposed in half of the Mo–Mo pairs at 3.78 Å and half at 6.46 Å", "energy_meV_per_magnetic_atom": 0.6}, {"order": "spins opposed in all of the Mo–Mo pairs at 3.78 Å and none at 6.46 Å", "energy_meV_per_magnetic_atom": 1.0}]}, "structure": {"cell": {"a": 7.422, "b": 7.563, "c": 10.579}, "sites": [["Cs", "4e", 0, 0.25, 0.5944], ["Mg", "4c", 0.25, 0.25, 0.25], ["Mo", "4a", 0, 0, 0], ["F", "4e", 0, 0.25, 0.2996], ["F", "4e", 0, 0.25, 0.9159], ["F", "16j", 0.2069, 0.0628, 0.1202]], "relaxed_in": "r²SCAN+U (U = 2.7 eV on Mo)", "starting_structure": "a calculated one from the Alexandria database"}, "ground_state": {"method": "r²SCAN+U", "program": "dft", "energy_above_hull_meV_per_atom": 0}, "notes_on_the_results": {"notes": ["By their coarse meshes of k-points, the list's energies can be several meV off.", "The magnetic order is undecided, since the lowest states are too close to rank with confidence. One of them has opposed spins and no net moment, and the values are for another.", "This is the lowest state found from nine collinear starts. The list's distances and energies, per Mo, are from rougher runs with fewer k-points, on the structure relaxed from parallel spins. With the full k-points, and relaxed only where that promised a gain, the best other state lies within 0.1 meV per Mo of it. The gap depends on the order: in r²SCAN+U and on the same k-points, another state, with opposed spins and no net moment, has a gap that is 0.07 eV wider. In the rougher runs, an opposed order at +1.1 meV per Mo has a gap in r²SCAN+U that is 0.43 eV wider than parallel spins'. The list leaves out further states, from +1.1 up."]}}